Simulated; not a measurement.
{"formula": "FeSeO4", "space_group": "Pmn2_1", "property": "refractive index and optical absorption", "method": {"name": "r²SCAN+U by independent particles, moved to HSE06's gap, without excitons, local fields, phonons or spin–orbit coupling", "program": "dft", "known_error": "We have no test on magnets, and in our tests on 54 other crystals with direct gaps over 1.2 eV, it missed the refractive index measured below the gap by 3% on average."}, "notes": ["In a magnet one shift for all transitions is crude, and those within an ion's own shell, which colour many such crystals, are missing.", "The onsets share the error of HSE06's gap. In our tests on 44 magnetic insulators of 3d metals, HSE06 missed the measured gap, mostly an edge of absorption, by 0.7 eV on average, and was usually too wide.", "The remaining notes are on the crystal's structure and ground state.", "In our tests on oxides, the gap in r²SCAN with a U missed measured ones by 0.5 eV on average, and was about as often too wide as too narrow.", "r²SCAN+U can choose the wrong magnetic order, or give one to a crystal that really has none."], "values": {"refractive_index_at_long_wavelengths": 1.89, "electronic_permittivity": 3.55, "refractive_index_at_589_nm": 1.93, "refractive_index_at_589_nm_by_polarisation": {"along a": 1.86, "along b": 1.96, "along c": 1.95}, "birefringence_at_long_wavelengths": 0.088, "birefringence_at_589_nm": 0.098, "abbe_number": 29, "onset_of_direct_absorption_at_1_per_μm_eV": 3.68, "onset_above_band_gap_eV": 0.91, "onset_of_direct_absorption_at_10_per_μm_eV": 5.4, "direct_absorption_at_589_nm_per_μm": 0, "efficiency_of_an_ideal_solar_cell_0.5_μm_thick_by_direct_absorption_percent": 2.1}, "structure": {"cell": {"a": 6.103, "b": 4.963, "c": 4.833}, "sites": [["Fe", "2a", 0, 0.0682, 0], ["Se", "2a", 0, 0.6575, 0.4422], ["O", "2a", 0, 0.3465, 0.3389], ["O", "2a", 0, 0.6883, 0.7784], ["O", "4b", 0.2102, 0.8287, 0.3045]], "relaxed_in": "r²SCAN+U (U = 2.5 eV on Fe)", "starting_structure": "a calculated one from the Alexandria database"}, "ground_state": {"method": "r²SCAN+U", "program": "dft", "energy_above_hull_meV_per_atom": 116, "magnetic_order": "antiferromagnetic"}, "notes_on_the_results": {"notes": ["Every transition is moved up by 0.69 eV, which makes the least direct gap 2.77 eV, as in HSE06. That is also its band gap.", "The transition across r²SCAN+U's least direct gap is weak: its Kane energy 2|p|²/m is 0.07 eV, as a mean over polarisations (0.00 along a, 0.21 along b and 0.00 along c). The first transition at that point whose mean Kane energy is 1 eV or more lies 2.23 eV higher.", "Direct absorption that is under 1 per μm, but can still matter in a thick piece, begins at the least direct gap of 2.77 eV.", "Some polarisation reaches 1 per μm at 3.47 eV, and at 3.84 eV all of them do, a spread of 0.37 eV. By axis, it is first reached at 3.84 eV along a, 3.47 eV along b and 3.62 eV along c.", "Up to 10 eV, the mean ε₂, smoothed by 0.1 eV, has peaks of 0.48 at 4.0 eV, 3.0 at 7.1 eV and 3.5 at 8.9 eV.", "Sunlight (AM1.5G) offers 3.3 mA/cm² above the band gap of 2.77 eV, of which a film 500 nm thick on a mirror, with no reflection at its front, absorbs 0.9. With only the radiative loss of a perfect absorber with that gap, a film's efficiency would be 2.1%.", "The remaining notes are on the crystal's structure and ground state.", "Another structure of this formula, one from the Materials Project in space group Cmcm, lies 40 meV per atom below the crystal."]}, "run_times": {"this_property": ["HSE06 single point (24 atoms, 32 k-points, spin-polarised): 53 s on 16 vCPUs (AMD EPYC).", "r²SCAN+U single point with independent-particle optics (24 atoms, 120 k-points, 30-point k-mesh for the optics, 198 bands, k·p interpolation between the k-points, spin-polarised): 68 s on 16 vCPUs (AMD EPYC).", "r²SCAN+U single point with independent-particle optics (24 atoms, 120 k-points, 1 k-point for the optics, 54 empty bands, spin-polarised): 1.9 min on 16 vCPUs (AMD EPYC).", "Together these used 62 vCPU-minutes."]}}